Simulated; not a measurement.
{"formula": "Zr2TaSe6", "space_group": "C2/m", "property": "Bader charges", "method": {"name": "r²SCAN+rVV10, with Bader's analysis of the density", "program": "our DFT code", "known_error": "In our tests on over 100 crystals, our DFT code's and VASP's mean charges of an element differed by 0.01 e in the median, and by about 0.3 e at most, in perchlorates, where our DFT code's match a calculation with all the electrons."}, "notes": ["Sites are numbered by element in the order of the structure's list, and are given only where an element's atoms differ by 0.05 e or more.", "A Bader charge is not an oxidation state: in a salt it's usually smaller, and in an alloy it also counts how the atoms share the space.", "Our own script averages the atoms' charges, and gives any maximum of the density on a bond between two like atoms of a non-metal or metalloid to those atoms.", "Electrons between the atoms, as in an electride, count as an atom's unless the density has a maximum there.", "The values leave out spin–orbit coupling."], "values": {"mean_charges_e": {"Zr": 1.97, "Ta": 1.83, "Se": -0.96}, "charges_of_unlike_sites_e": {"Se1": -0.96, "Se2": -1.02, "Se3": -0.91}, "mean_basin_volumes_Å3": {"Zr": 13.2, "Ta": 13.7, "Se": 30.6}}, "structure": {"cell": {"a": 16.545, "b": 3.672, "c": 7.676, "beta": 106.25}, "sites": [["Zr", "4i", 0.3345, 0, 0.6677], ["Ta", "2a", 0, 0, 0], ["Se", "4i", 0.1628, 0, 0.0746], ["Se", "4i", 0.1654, 0, 0.5855], ["Se", "4i", 0.4962, 0, 0.24]], "relaxed_in": "r²SCAN+rVV10", "starting_structure": "a calculated one from the Alexandria database"}, "ground_state": {"method": "r²SCAN+rVV10", "program": "our DFT code", "energy_above_hull_meV_per_atom": 41, "magnetic_order": "none"}, "run_times": {"this_property": ["Our DFT code, r²SCAN+rVV10 single point with Bader charges (9 atoms, 441 k-points): 19 s on 16 vCPUs (AMD EPYC)."]}}